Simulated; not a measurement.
{"formula": "Sn3(P2O7)2", "space_group": "P-1", "property": "band gap", "method": {"name": "HSE06, without phonons or spin–orbit coupling, but for the values that name the coupling", "program": "dft", "known_error": "In our tests on crystals other than halides to which it gave 4 to 6 eV, HSE06 missed 14 measured band gaps by 0.4 eV on average, nearly always too narrow, and 28 edges of absorption by as much, either way."}, "notes": ["HSE06's band edges were sought on its k-mesh, at points where the ground state's bands lie at or near their edges, and where its own levels pointed to a narrower gap. So a place that symmetry doesn't fix is usually taken from those bands, and is only rough.", "The change that spin–orbit coupling makes to the gap is from HSE06 made self-consistent with it.", "Coordinates of k are in the reciprocal axes of the conventional cell."], "caution": "The crystal's structure or ground state is in some doubt; see the notes after the results.", "values": {"band_gap_eV": 4.56, "gap_type": "indirect", "valence_top_at": "zone-boundary point k = (0.5, 0, 0)", "conduction_bottom_at": "near k = (0.01, 0.25, −0.38)", "least_direct_gap_eV": 4.75, "least_direct_gap_at": "Γ", "band_gap_with_spin_orbit_eV": 4.56, "least_direct_gap_with_spin_orbit_eV": 4.75}, "structure": {"cell": {"a": 5.483, "b": 6.984, "c": 9.005, "alpha": 90.8, "beta": 83.34, "gamma": 68.28}, "sites": [["Sn", "1a", 0, 0, 0], ["Sn", "2i", 0.1545, 0.6077, 0.3292], ["P", "2i", 0.2354, 0.6446, 0.7178], ["P", "2i", 0.3462, 0.3079, 0.9602], ["O", "2i", 0.0742, 0.5802, 0.6139], ["O", "2i", 0.0682, 0.852, 0.7987], ["O", "2i", 0.1938, 0.1801, 0.9073], ["O", "2i", 0.2343, 0.4181, 0.1101], ["O", "2i", 0.3218, 0.4731, 0.8357], ["O", "2i", 0.3558, 0.8135, 0.0604], ["O", "2i", 0.4908, 0.6437, 0.6332]], "relaxed_in": "r²SCAN+rVV10", "starting_structure": "a calculated one from the Alexandria database"}, "ground_state": {"method": "r²SCAN+rVV10", "program": "dft", "energy_above_hull_meV_per_atom": 47, "band_gap_eV": 3.78, "band_gap_with_spin_orbit_eV": 3.79, "magnetic_order": "none"}, "notes_on_the_results": {"notes": ["The remaining notes are on the crystal's structure and ground state.", "Another structure of this formula, one from the Materials Project in space group P2_1/c, lies 15 meV per atom below the crystal."]}, "run_times": {"this_property": ["HSE06 single point with band energies, 2 runs (21 atoms): 10 s (12 k-points, bands at 2 k-points) and 12 s (18 k-points, bands at 7 k-points) on 16 vCPUs (AMD EPYC).", "HSE06+SOC single point with band energies (21 atoms, 12 k-points, bands at 2 k-points): 59 s on 16 vCPUs (AMD EPYC).", "Together these used 22 vCPU-minutes."]}}